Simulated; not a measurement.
{"formula": "SbO2", "space_group": "Pna2_1", "property": "relaxed structure and ground state", "method": {"name": "MS2", "program": "VASP 6.6.1", "in_general": "The crystal is relaxed with density functional theory in VASP, a plane-wave PAW code, using MS2, a meta-GGA functional, with spin. DFT starts from a learned potential's guess (PET-MAD or PET-OMat) where that lies near the starting structure, and from the starting structure too where the guess goes far. A few collinear magnetic orders are tried wherever a moment survives, and the relaxation keeps the starting symmetry unless such an order lowers it. All this is at 0 K, for perfectly ordered crystals, without zero-point energy, spin–orbit coupling, a Hubbard U or long-range dispersion forces. VASP gives the energies, forces and stresses, and our own optimiser moves the atoms and the cell, with the stress corrected for the finite cutoff. In our tests, runs on one structure settled in states up to 0.17 eV per atom apart, and volumes were up to 8% too small.", "caveats": ["This is the usual orthorhombic Sb₂O₄. An early report has it as cubic."]}, "caution": "Some of these results are doubtful; see the notes after them.", "structure": {"cell": {"a": 5.446, "b": 4.833, "c": 11.835}, "sites": [["Sb", "4a", 0.0291, 0.034, 0], ["Sb", "4a", 0.1313, 0.5024, 0.2479], ["O", "4a", 0.0727, 0.8064, 0.8059], ["O", "4a", 0.1477, 0.6668, 0.4064], ["O", "4a", 0.1574, 0.3036, 0.6904], ["O", "4a", 0.1857, 0.3418, 0.0935]], "relaxed_in": "MS2", "starting_structure": "a measured one from the Crystallography Open Database", "before_relaxation": {"space_group": "Pna2_1", "cell": {"a": 5.434, "b": 4.809, "c": 11.779}, "sites": [["Sb", "4a", 0.0225, 0.0358, 0], ["Sb", "4a", 0.1273, 0.5008, 0.2483], ["O", "4a", 0.0822, 0.7979, 0.8052], ["O", "4a", 0.1482, 0.668, 0.4076], ["O", "4a", 0.1512, 0.2946, 0.6912], ["O", "4a", 0.1825, 0.3428, 0.0952]]}}, "values": {"volume_Å3_per_atom": 12.98, "density_g_per_cm3": 6.56, "formation_energy_eV_per_atom": -1.425, "band_gap_eV": 2.26, "least_direct_gap_eV": 2.27, "magnetic_order": "none"}, "measured": ["Measured at an unlisted temperature: a = 5.434 Å, b = 4.809 Å and c = 11.779 Å (Amador et al., Inorganic Chemistry, 1988; COD 9012516). The relaxed volume is 1.2% larger. In the measured cell, the relaxed fractional coordinates put every atom within 0.07 Å of its measured place."], "notes_on_the_results": {"notes": ["Relaxed SbO₂: space group Pna2_1, 24 atoms in the primitive cell, 12.98 Å³ per atom, 6.56 g/cm³", "Neighbours: Sb1 has 5 O (4 at 2.04 to 2.25 and 1 at 2.56 Å) [2 more O at 2.96 to 3.04 Å]. Sb2 has 6 O at 1.95 to 2.04 Å [SbO₆ octahedron, angles 80 to 100°]. O1 has 3 Sb (1 at 1.98, 1 at 1.99 and 1 at 2.56 Å, the nearest two 134° apart). O2 has 3 Sb (1 at 2.04, 1 at 2.06 and 1 at 2.18 Å). O3 has 2 Sb at 1.95 and 1.98 Å (135° apart). O4 has 3 Sb (1 at 2.01, 1 at 2.04 and 1 at 2.25 Å). The shortest Sb–Sb distance is 3.43 Å.", "Formation energy: −1.425 eV per atom, from rhombohedral Sb (space group R-3m) and O₂ molecules.", "Magnetism: no moments survive from a start with parallel spins.", "Band gap (MS2): 2.26 eV, indirect, from Γ to a point near k = (0, 0, 0.22). At their nearest, the two edges' k-points lie 0.12 Å⁻¹ apart. The least direct gap is 2.27 eV, at Γ. Here k is in the reciprocal axes of the conventional cell.", "With the PAW file Sb_sv_GW, MS2's forces can be rough on this run's grid, so the atoms' positions and the cell may be slightly off, and with them the gap and its edges' k-points."], "on_the_method": {"caveats": ["With the PAW file Sb_sv_GW, MS2's forces can be rough on this run's grid, so the atoms' positions and the cell may be slightly off, and with them the gap and its edges' k-points."]}}, "run_times": {"this_calculation": ["VASP, MS2 single point (24 atoms, 18 k-points, spin-polarised, light settings): 16 min on 4 vCPUs (AMD EPYC).", "VASP, MS2 single point (24 atoms, 64 k-points): 4.9 min on 16 vCPUs (AMD EPYC).", "The learned potential PET-OMat, finite-difference Hessian to precondition DFT's relaxation (24 atoms): 10 s on 4 vCPUs (Intel Xeon).", "VASP, MS2 relaxation (24 atoms, 18 k-points, 8 steps): 15 min on 16 vCPUs (AMD EPYC).", "VASP, MS2 single point with band energies (24 atoms, 32 k-points, bands at 82 k-points): 14 min on 16 vCPUs (AMD EPYC).", "Together these used 10 vCPU-hours."]}}